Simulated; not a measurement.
{"formula": "NaBa3TaO6", "space_group": "R-3c", "property": "point defect", "of": {"defect": "Ta on Na's site"}, "method": {"name": "HSE06 supercell at one k-point, with the atoms held where r²SCAN left them after a search in PBEsol, and corrected for its size", "program": "VASP 6.6.1, with our DFT code for the band gap and the permittivities, and pydefect 0.10.1 for the correction"}, "notes": ["Charges from +4 to −2 were calculated, in a supercell of 66 atoms whose images lie 10.3 Å apart. There, at one mean-value k-point, away from Γ, VASP relaxed 27 defect structures with PBEsol, and then, with r²SCAN, the best at each charge that the defect held. A relaxation stops, often at its first step in the second functional, once it is predicted to gain under 4 meV more in the first or 8 meV in the second, and that gain is counted. One that runs out of steps may have up to 50 meV left. The size correction (after Kumagai and Oba) uses a static permittivity of 15 to 22 by axis.", "VASP then ran HSE06 on seven of the defect's structures and on the perfect cell, with the atoms held. Those are the states that were stable in r²SCAN or might become so, with any other spin that lay lowest in PBEsol but that neither of the two could hold, and the hybrid hasn't tested any other charge. The valence-band top is the perfect cell's highest level, moved by r²SCAN's step from its k-point to the true top, and the gap of 4.9 eV is HSE06's by our DFT code. These values leave out spin–orbit coupling, which hardly changes the ground state's gap.", "Where Ta has a partly filled d or f shell, its levels are less sure, since its structures and spins come from semilocal functionals, and a hybrid too can misplace such a shell.", "Each charge's spin was chosen at a k-point that splits degenerate levels, and in PBEsol unless another came close there, so a higher one may be the true one. Only the nearest neighbours are listed, so longer bonds may be left out.", "In such a compound of Ta, HSE06's gap may be too wide as well as too narrow, and the levels' depths err with it.", "The remaining notes are on the crystal's structure and ground state.", "In a wide-gap oxide of Ti, V, Nb, Ta, Mo or W, the gap in r²SCAN is typically 0 to 15% below the measured edge of absorption, by our tests."], "caution": "Some of these results are doubtful; see the notes after them.", "structure": {"cell": {"a": 10.296, "c": 11.936}, "sites": [["Na", "6a", 0, 0, 0.25], ["Ba", "18e", 0.3513, 0, 0.25], ["Ta", "6b", 0, 0, 0], ["O", "36f", 0.0202, 0.1683, 0.4021]], "relaxed_in": "r²SCAN", "starting_structure": "a calculated one from the Materials Project"}, "values": {"host_band_gap_eV": 4.92, "stable_charges": [4, 3, 2, 1, 0], "transition_levels": [{"charges": "+4/+3", "above_valence_band_eV": 3.25, "below_conduction_band_eV": 1.67}, {"charges": "+3/+2", "above_valence_band_eV": 3.59, "below_conduction_band_eV": 1.33}, {"charges": "+2/+1", "above_valence_band_eV": 3.83, "below_conduction_band_eV": 1.1}, {"charges": "+1/0", "above_valence_band_eV": 4.32, "below_conduction_band_eV": 0.61}]}, "ground_state": {"method": "r²SCAN", "program": "our DFT code", "energy_above_hull_meV_per_atom": 0, "magnetic_order": "none"}, "notes_on_the_results": {"notes": ["A carrier is widely spread in the hybrid. In so small a cell its exchange with itself and the size correction then make its level too deep, so that isn't settled.", "A charge of −1 isn't counted, since its last carriers are probably the band's own, which only so small a cell holds near the defect.", "As the Fermi level rises through the gap, the defect's charge seems to go from +4 to +3, then +2, then +1, then 0, then −1. (+4/+3) lies 3.25 eV above the valence-band top and 1.67 eV below the conduction-band bottom. (+3/+2) lies 3.59 eV above the valence-band top and 1.33 eV below the conduction-band bottom. (+2/+1) lies 3.83 eV above the valence-band top and 1.10 eV below the conduction-band bottom. (+1/0) lies 4.32 eV above the valence-band top and 0.61 eV below the conduction-band bottom. (0/−1) isn't settled, and came out 4.85 eV above the valence-band top and 0.07 eV below the conduction-band bottom.", "Counting from the valence-band top, the study from r²SCAN's energies, in the same gap, has (+4/+3) at 3.21 eV; (+3/+2) at 3.52 eV; (+2/+1) at 3.76 eV; (+1/0) at 4.27 eV; (0/−2) at 4.77 eV. Not all of that study's levels are settled.", "At a charge of +4, it has 6 O at 2.03 Å, where Na had 6 O at 2.45 Å. At a charge of +3, with one unpaired electron and 78% of the atoms' spin on one Ta, it has 6 O at 2.06 to 2.12 Å, where Na had 6 O at 2.45 Å. At a charge of +2, with two unpaired electrons and 79% of the atoms' spin on one Ta, it has 6 O at 2.11 to 2.25 Å, where Na had 6 O at 2.45 Å. At a charge of +1, with three unpaired electrons and 75% of the atoms' spin on one Ta, it has 6 O at 2.24 Å, where Na had 6 O at 2.45 Å. At a charge of 0, with two unpaired electrons and 78% of the atoms' spin on one Ta, it has 6 O at 2.29 Å, where Na had 6 O at 2.45 Å.", "At a charge of −1 a carrier has a wide orbital, which in so small a cell gains up to 0.12 eV too much by exchange with itself, so it may be bound that much less.", "In r²SCAN another spin lay about as low at a charge of +1. The hybrid may not have been run with that spin, so such a charge may be more stable than it seems here."], "on_the_method": {"known_error": "This sort of defect wasn't checked systematically, but donors' levels deeper than 0.1 eV were 0.3 eV from measured ones on average, and anion vacancies' 0.5 eV."}}, "run_times": {"this_property": ["Our DFT code, r²SCAN single point (22 atoms, 32 k-points): 14 s on 4 vCPUs (Intel Xeon).", "Our DFT code, HSE06 single point with band energies (22 atoms, 3×3×3 k-mesh, bands at 1 k-point): 92 s on 16 vCPUs (Intel Xeon).", "Our DFT code, r²SCAN single point with band energies (22 atoms, 54 k-points, bands at 4 k-points): 16 s on 4 vCPUs (Intel Xeon).", "Our DFT code, r²SCAN DFPT Γ-point phonons, permittivity and Born charges with their ground state (22 atoms, 32 k-points, further k-points of its own for the field's response): 48 s on 16 vCPUs (AMD EPYC).", "pydefect, finite-size charge corrections, 35 runs: 2 to 3 s each on 4 vCPUs, summing to 89 s.", "Its runs, timed or not, include those on the perfect crystal, and the semilocal search for the defect's structures."]}}